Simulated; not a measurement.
{"formula": "Ag3NSeO3", "space_group": "R3c", "property": "point defect", "of": {"defect": "interstitial H"}, "method": {"name": "r²SCAN supercell at one k-point, searched from several starting structures in PBEsol, corrected for its size, and set against HSE06's band edges", "program": "VASP 6.6.1, with our DFT code for the band edges and the permittivity, and pydefect 0.10.1 for the correction", "known_error": "Hydrogen's levels were 0.07 eV from measured ones on average in eight semiconductors; formation energies were 0.5 eV off for Schottky and Frenkel pairs, nearly all in halides, and a like calculation of neutral oxygen vacancies was 0.8 eV off."}, "notes": ["Charges from +1 to −1 were calculated, in a supercell of 64 atoms whose images lie 10.5 Å apart. There, at one mean-value k-point, away from Γ, VASP relaxed 13 defect structures with PBEsol, and then, with r²SCAN, the best at each charge that the defect held. A relaxation stops, often at its first step in the second functional, once it is predicted to gain under 4 meV more in the first or 8 meV in the second, and that gain is counted. One that runs out of steps may have up to 50 meV left. The size correction (after Kumagai and Oba) uses a static permittivity of 8.1 to 10.6 by axis.", "Only its likeliest places were calculated, so a lower one may have been missed. Only the nearest neighbours are listed, so longer bonds may be left out.", "The remaining notes are on the crystal's structure and ground state.", "r²SCAN puts Cu's and Ag's filled d levels too high, so such a compound's gap is typically 0.8 to 1.5 eV too narrow, and can close."], "caution": "Some of these results are doubtful; see the notes after them.", "structure": {"cell": {"a": 8.462, "c": 11.555}, "sites": [["Ag", "18b", 0.0609, 0.2614, 0], ["N", "6a", 0, 0, 0.068], ["Se", "6a", 0, 0, 0.2174], ["O", "18b", 0.0733, 0.2086, 0.2726]], "relaxed_in": "r²SCAN", "starting_structure": "a measured one from the Crystallography Open Database"}, "values": {"host_band_gap_eV": 1.85, "stable_charges": [1, 0], "further_charges_may_be_stable": true, "transition_levels": [{"charges": "+1/0", "above_valence_band_eV": null, "below_conduction_band_eV": null}], "formation_energy_with_fermi_level_at_valence_band_top_eV": {"+1": 0.03, "0": null, "-1": 4.41}, "formation_energy_with_fermi_level_in_mid_gap_eV": 0.96, "growth_for_these_energies": {"chemical_potentials_from_elements_at_0_K_eV": {"H": -1.07}, "in_equilibrium_with": ["the phases into which the crystal would decompose, in its place", "solid Ag₂SeO₃ from the Materials Project", "solid Ag₂Se from the Materials Project", "solid H₂O from the Materials Project"]}}, "ground_state": {"method": "r²SCAN", "program": "our DFT code", "energy_above_hull_meV_per_atom": 327, "magnetic_order": "none"}, "notes_on_the_results": {"notes": ["Aligned by the mean electrostatic potential, HSE06's valence-band top lies 0.63 eV below r²SCAN's, and its conduction-band bottom 0.30 eV above r²SCAN's, whose gap is 0.93 eV with the supercell's settings. Unless it is said below, a deep level stays put while those edges move, so its depth changes by that edge's shift.", "The level (+1/0) isn't settled: at a charge of 0, not every starting structure settled in the search for a distortion that traps its electron. It isn't known whether the defect can turn negative.", "At a charge of +1, it has 1 N at 1.04 Å, and one Ag atom has moved 1.2 Å away from it.", "At a charge of −1 it or the atoms near it can rearrange, but the best such structure that was found misses being stable by 0.75 eV where it comes nearest: it has 1 Se at 1.54 Å.", "By these energies the crystal can't form from N₂ and O₂ at 1000 K and 1 bar (−1.03 eV for N and −1.10 eV for O), so, of the growths that its competing phases allow, the one that needs the least of those gases is taken, whether or not it is the best. These energies put the crystal 325 meV per atom above its competing phases of other formulas, so it is taken as level with them, which narrows the chemical potentials' range or fixes them. From H₂ gas at 1000 K and 1 bar, whatever else that would form, H⁺ costs −0.33 eV with the Fermi level at the valence-band top.", "These further numbers aren't settled. By r²SCAN's own states, at +1, 0 and −1, (+1/0) lies 1.33 eV inside the conduction band.", "These numbers aren't settled, and are only for information. With the Fermi level at the valence-band top, the formation energy came out at 1.80 eV or less at a charge of 0. A bound isn't a run's energy, but that of the next charge with a weakly bound carrier added.", "Steam and hydrogen's other gaseous compounds are counted only as solids at 0 K, so in a crystal that hydrogen reduces easily the true formation energy is higher. No growth is in equilibrium with so unstable a crystal. Its own atoms' chemical potentials are on average 0.33 eV higher than those that are used, and one element's may be many times that, which would shift the formation energies, but not the levels."]}, "run_times": {"this_property": ["Our DFT code, r²SCAN single point (16 atoms, 50 k-points): 12 s on 4 vCPUs (AMD EPYC).", "Our DFT code, HSE06 single point (16 atoms, 80 k-points): 56 s on 16 vCPUs (AMD EPYC).", "Our DFT code, r²SCAN single point with band energies (16 atoms, 108 k-points, bands at 4 k-points): 10 s on 4 vCPUs (AMD EPYC).", "Our DFT code, r²SCAN DFPT Γ-point phonons, permittivity and Born charges with their ground state (16 atoms, 108 k-points, further k-points of its own for the field's response): 1.9 min on 16 vCPUs (AMD EPYC).", "pydefect, finite-size charge corrections, 13 runs: 2 to 3 s each on 4 vCPUs, summing to 34 s.", "Its runs, timed or not, include those on the perfect crystal, and any on an element, but not those behind its hull of competing phases."]}}